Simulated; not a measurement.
{"formula": "ScPS4", "space_group": "P-1", "property": "dielectric response", "method": {"name": "r²SCAN perturbation theory for the field, and r²SCAN+rVV10 finite displacements for the vibrations, at 0 K", "program": "dft"}, "notes": ["The indices and the reflectance, at normal incidence, hold well below the gap and above the vibrations, and the polarisability is by Clausius and Mossotti's relation. A single permittivity is a mean over directions, and the single index and the reflectance follow from the mean electronic permittivity. The principal indices are listed lowest first, and the birefringence is their spread.", "Tensors have x along a and y in the plane of a and b, and a Born tensor is that of the atom at its site's listed position, with a row for each direction of the field. An element's sites are numbered in the structure's order.", "The listed frequencies are harmonic, at Γ and transverse, with each degenerate set given once. Stability away from Γ wasn't calculated.", "The remaining notes are on the crystal's structure and ground state.", "The gap in r²SCAN+rVV10 is typically 20 to 30% too narrow, by our tests."], "structure": {"cell": {"a": 6.199, "b": 6.452, "c": 6.679, "alpha": 85.72, "beta": 88.61, "gamma": 81.59}, "sites": [["Sc", "2i", 0.2055, 0.1967, 0.0648], ["P", "2i", 0.3095, 0.7653, 0.8086], ["S", "2i", 0.0836, 0.0285, 0.745], ["S", "2i", 0.1162, 0.5366, 0.7827], ["S", "2i", 0.403, 0.7817, 0.0998], ["S", "2i", 0.4229, 0.2612, 0.3677]], "relaxed_in": "r²SCAN+rVV10", "starting_structure": "a calculated one from the Materials Project"}, "values": {"static_permittivity": 8.66, "electronic_permittivity": 5.49, "ionic_permittivity": 3.16, "refractive_index": 2.34, "principal_refractive_indices": [2.09, 2.375, 2.544], "birefringence": 0.455, "reflectance_below_the_gap": 0.162, "electronic_polarisability_Å3_per_formula_unit": 18.9, "static_permittivity_tensor": [[11.7, 0.12, -0.24], [0.12, 9.29, 0.28], [-0.24, 0.28, 5.01]], "electronic_permittivity_tensor": [[6.47, -0.02, -0.12], [-0.02, 5.62, 0.18], [-0.12, 0.18, 4.4]], "born_charges_e": [{"site": "Sc", "mean": 3.1, "tensor": [[4.23, 0.15, -0.05], [-0.16, 3.2, 0.13], [0.2, 0.34, 1.87]]}, {"site": "P", "mean": 2.58, "tensor": [[3.85, 0.12, -0.09], [0.51, 2.49, 0.43], [-0.43, 0.19, 1.4]]}, {"site": "S1", "mean": -1.43, "tensor": [[-1.77, -0.04, 0.01], [0.08, -1.76, -0.28], [-0.05, -0.1, -0.77]]}, {"site": "S2", "mean": -1.55, "tensor": [[-1.97, -0.32, 0.24], [-0.51, -2.13, 0.35], [0.16, 0.05, -0.54]]}, {"site": "S3", "mean": -1.35, "tensor": [[-1.94, 0.18, -0.11], [0.15, -1.22, -0.35], [-0.03, -0.32, -0.88]]}, {"site": "S4", "mean": -1.36, "tensor": [[-2.4, -0.1, -0.01], [-0.07, -0.59, -0.28], [0.16, -0.18, -1.08]]}], "infrared_active_frequencies_cm-1": [112, 134, 182, 188, 201, 220, 241, 256, 292, 296, 338, 427, 520, 557, 599], "permittivity_that_each_adds": [0.2, 0.14, 0.31, 0.06, 0.03, 0.26, 0.82, 0.23, 0.01, 0.47, 0.16, 0.0, 0.19, 0.11, 0.17], "other_optical_frequencies_cm-1": [98, 114, 127, 142, 153, 161, 183, 206, 224, 257, 265, 283, 310, 315, 425, 531, 559, 606], "highest_polar_longitudinal_frequency_cm-1": 628}, "ground_state": {"method": "r²SCAN+rVV10", "program": "dft", "energy_above_hull_meV_per_atom": 0, "magnetic_order": "none"}, "notes_on_the_results": {"notes": ["Light that passes straight through the layers has indices of 2.368 and 2.542, which differ by 0.174.", "For a field straight across the layers the static permittivity is 5.01. Of the 3.16 that the ions add to the mean permittivity, 0.82 comes from the vibration at 241 cm⁻¹ (kinetic energy 67% Sc and 28% S), 0.47 from that at 296 cm⁻¹ (78% S and 12% P) and 0.31 from that at 182 cm⁻¹ (65% S and 26% Sc). The lowest vibration that adds 0.1 or more is at 112 cm⁻¹ (87% S and 13% Sc), and adds 0.20. The polar vibrations' mean frequency, weighted by what each adds and taken over inverse squares, is 217 cm⁻¹.", "The lowest optical vibration's kinetic energy is 70% S, 16% P and 14% Sc, and the highest one's 61% P and 37% S.", "The structure's symmetry forbids piezoelectricity."], "on_the_method": {"known_error": "In our tests against measurements, in r²SCAN, electronic permittivities over 5, in transition metals' compounds, were typically 16% too high (12 crystals), and static ones under 20 in those compounds were 13% off (10, mostly measured at room temperature)."}}, "run_times": {"this_property": ["r²SCAN+rVV10 finite-difference Γ-point phonons with their ground state (12 atoms, 60 k-points): 1.9 min on 16 vCPUs (AMD EPYC).", "r²SCAN DFPT permittivity and Born charges with their ground state (12 atoms, 60 k-points, 60-point k-mesh for the density and further k-points of its own for the field's response): 40 s on 16 vCPUs (AMD EPYC).", "Together these used 42 vCPU-minutes."]}}